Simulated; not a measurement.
{"material": "amorphous SiO₂/largely crystalline HfO₂ with an oxide layer of 50% C and 50% Ca", "family": "dipole layers between amorphous silica and largely crystalline hafnia", "design": {"dopant": "C", "codopant": "Ca", "share": 50}, "added_cations_1e14_per_cm2": {"C": 3.63, "Ca": 3.63}, "method": "Learned potentials made this structure. NEP89 quenched the two films, and PET-MAD relaxed them, and then, with every mass set to 25 u, melted the middle of the stack at 5000 K, held it at 3200 K for 4.5 ps, cooled it to 1400 K in 9 ps and then to 100 K, and relaxed it. r²SCAN at 500 eV (PAW, Γ point, dipole correction) then relaxed it for up to 12 steps, towards 0.12 eV/Å. Atoms tagged 0 stayed where the potentials put them, and those tagged 2 moved as one body. The undoped stacks' and crystalline oxides' values were calculated beforehand in the DFT code, with the same PAW files. A threshold shift is the vacuum step of a blank, which is the same stack with a layer of HfO₂, less this stack's. In trials with C alone, no chain of bonds joined the silica to the hafnia in 12 of 16 cells. The shift of such a cell is that of two separate faces with the oxide between them, and not of a bonded gate stack. About half of the carbon was free CO₂.", "check_against_measurements": "This method missed its check: for six elements, differences between mean shifts were 0.32 V off, where 0.25 was allowed and predicting no change gives 0.44. That supports a large change's direction, and not its size. The other quantities are unchecked. No measured shift was compared for C. No measured shift was compared for Ca.", "limits": "There is no silicon channel, gate metal or fixed charge, and the layer was put at the interface by hand. The potentials have no explicit long-range electrostatics. PET-MAD's energies favour large dipoles more than r²SCAN's do, so it probably exaggerates differences between layers. The slab's free faces can set its gap. The melt's height is fixed by an assumed volume for each oxide, which the added thickness mostly repeats.", "note": "This is one small glass. Its step scatters from glass to glass by 0.6 to 1.2 V, depending on the layer, so only the mean of many is a prediction. A state's shares are as the DFT code divides it among the atoms, and another division would give other shares.", "zero_of_the_shifts": "The blank only adds HfO₂ to HfO₂, which should shift nothing, yet its vacuum step lies 0.26 ± 0.05 V from that of the stack with no layer, for an unknown cause. So the zero of these shifts is unsure by about that much, and those from the blank were mostly more negative than the measured ones.", "threshold_shift_of_all_cells_V": {"mean": -0.777, "standard_error": 0.092, "cells": 124, "mean_from_the_stack_with_no_layer": -0.517}, "r2SCAN": {"vacuum_step_hafnia_less_silica_eV": -1.214, "slab_gap_eV": 4.568, "highest_filled_state_shares": {"O": 0.95, "Si": 0.0, "Hf": 0.04, "Ca": 0.0, "C": 0.0}, "lowest_empty_state_shares": {"O": 0.39, "Si": 0.0, "Hf": 0.61, "Ca": 0.0, "C": 0.0}, "threshold_shift_V": 0.48, "largest_force_left_eV_per_angstrom": 0.078, "dopants": {"C": {"effective_coordination_number": 2.66, "oxygen_bond_angstrom": 1.249, "share_of_its_oxygens_on_Si": 0.0, "share_of_its_oxygens_on_Hf": 0.64}, "Ca": {"effective_coordination_number": 4.89, "oxygen_bond_angstrom": 2.331, "share_of_its_oxygens_on_Si": 0.39, "share_of_its_oxygens_on_Hf": 0.44}}, "Si_O_Si_bridges": 47, "oxygens_on_one_Si": 3, "O_O_bonds": 0}, "structure_from_the_learned_potentials": {"cell_angstrom": [10.5, 10.5, 30.0], "elements": "O O Si O O O O O O O Si O O O Si Si O O Si Si O O Si Si O O Si O Si Si O Si Si Si Si Si O Si Si O Si O Si O O O O O Si O O O O O O Si O O O O O O O Si O O Si O O O O O O Hf Hf Hf O O O Hf O O O O O Hf O O O Hf Hf Hf O O O Hf O O O O O Hf O O O O O O O Hf O O O O Hf O Hf O O Hf Hf O O O Hf O O O O O Hf O Hf Hf Hf Hf O Hf O O O Hf O Hf Ca C O Ca C O C C Ca O O O Ca O O O O O O O", "tags": "10100010110100101111011010000011100011111111101011110000100000100001011122112221211122111112122221211212212122121111121221112222222111121112222111111111111111111111", "positions_angstrom": [[8.48, 8.735, 10.284], [10.096, 2.97, 6.344], [1.175, 9.722, 11.37], [10.276, 7.886, 8.467], [8.275, 9.634, 7.824], [0.673, 5.413, 7.586], [10.243, 3.283, 11.29], [6.567, 9.819, 5.679], [1.114, 6.298, 10.009], [1.408, 0.726, 11.916], [7.968, 6.648, 6.693], [2.322, 2.321, 19.331], [10.433, 0.871, 7.889], [6.603, 4.826, 8.685], [6.39, 7.096, 12.44], [10.237, 1.318, 6.334], [1.455, 2.884, 12.903], [7.264, 3.524, 14.938], [4.815, 2.406, 10.468], [1.912, 5.472, 11.142], [8.426, 7.992, 5.837], [3.628, 2.038, 11.491], [8.363, 2.753, 14.055], [3.906, 7.888, 8.243], [3.264, 6.325, 11.469], [9.047, 0.356, 5.71], [1.273, 0.52, 8.72], [5.052, 3.951, 6.864], [8.095, 9.594, 6.211], [8.754, 8.41, 8.776], [5.478, 3.869, 10.916], [3.722, 7.891, 11.337], [1.999, 2.31, 11.262], [2.573, 0.771, 6.18], [4.541, 2.48, 7.314], [5.128, 10.182, 6.344], [2.437, 8.792, 11.814], [7.418, 1.373, 11.461], [8.664, 9.084, 11.831], [8.072, 4.465, 10.736], [6.597, 4.926, 10.298], [5.044, 8.056, 12.295], [0.255, 3.969, 12.692], [2.242, 3.956, 10.748], [0.867, 5.44, 12.419], [2.347, 10.496, 7.615], [9.222, 1.5, 14.438], [4.578, 6.407, 8.094], [9.074, 3.32, 10.201], [5.944, 1.282, 10.81], [6.371, 6.365, 10.963], [8.374, 1.865, 10.243], [7.896, 7.128, 8.262], [5.435, 1.147, 7.026], [3.135, 2.264, 6.518], [9.962, 4.317, 7.306], [7.951, 10.499, 12.088], [4.354, 2.448, 8.921], [2.32, 7.533, 8.004], [6.473, 6.124, 6.336], [8.878, 5.3, 6.583], [1.109, 0.936, 5.499], [4.075, 8.333, 9.803], [0.96, 6.769, 8.48], [9.624, 3.639, 8.753], [4.681, 8.892, 7.229], [5.628, 5.337, 7.487], [1.672, 1.777, 9.67], [3.78, 10.468, 5.42], [10.284, 9.184, 12.126], [9.486, 4.025, 13.713], [1.008, 9.785, 9.766], [5.838, 5.641, 22.569], [7.092, 2.139, 24.151], [6.081, 2.176, 20.453], [5.972, 8.964, 20.499], [8.561, 5.643, 22.756], [5.838, 2.14, 22.568], [5.8, 0.39, 24.525], [1.03, 8.539, 17.201], [5.799, 7.396, 24.525], [9.486, 4.378, 16.845], [1.646, 10.07, 15.984], [7.221, 0.292, 20.662], [0.546, 3.892, 24.517], [9.677, 7.392, 23.044], [2.213, 9.206, 18.749], [10.143, 3.957, 20.838], [4.777, 3.855, 20.826], [3.408, 0.443, 19.257], [0.668, 5.415, 16.91], [7.094, 9.138, 24.151], [1.943, 7.522, 20.606], [3.313, 2.142, 22.765], [5.841, 9.137, 22.567], [9.675, 3.892, 23.043], [0.546, 0.391, 24.518], [10.273, 5.657, 18.82], [8.562, 9.141, 22.757], [7.354, 3.719, 20.326], [7.498, 5.496, 18.623], [4.425, 7.394, 23.055], [2.652, 4.157, 17.108], [8.242, 7.39, 24.574], [2.987, 3.892, 24.577], [4.71, 5.704, 18.836], [5.799, 3.894, 24.526], [2.36, 5.057, 19.844], [8.24, 3.892, 24.569], [1.837, 9.14, 24.15], [7.459, 1.379, 18.772], [0.545, 7.392, 24.518], [3.349, 0.526, 17.14], [4.689, 0.395, 20.887], [6.213, 5.559, 20.226], [1.927, 0.305, 20.628], [3.645, 3.832, 19.0], [0.588, 5.636, 22.561], [9.922, 7.464, 20.903], [1.839, 5.639, 24.149], [7.094, 5.642, 24.15], [10.365, 7.102, 16.269], [3.924, 4.138, 15.243], [4.657, 9.02, 18.984], [9.676, 0.392, 23.045], [3.31, 9.144, 22.765], [2.986, 0.392, 24.58], [3.311, 5.643, 22.763], [0.585, 2.14, 22.563], [8.242, 0.39, 24.572], [4.426, 0.392, 23.056], [9.946, 0.344, 20.914], [0.576, 1.982, 20.394], [0.669, 9.2, 20.4], [8.962, 4.034, 18.887], [4.427, 3.894, 23.054], [7.439, 9.607, 18.83], [3.417, 7.368, 19.252], [4.634, 7.353, 20.947], [0.587, 9.137, 22.563], [8.558, 2.141, 22.756], [1.839, 2.141, 24.149], [2.985, 7.392, 24.578], [0.73, 5.847, 20.574], [0.783, 0.966, 14.092], [2.658, 0.499, 16.09], [1.776, 4.804, 15.22], [8.594, 7.468, 18.818], [6.828, 8.775, 16.042], [7.37, 7.807, 16.426], [2.845, 4.342, 15.795], [7.465, 0.274, 19.345], [8.111, 5.519, 15.328], [10.213, 8.987, 18.556], [7.79, 7.979, 12.645], [2.795, 1.261, 15.125], [5.472, 3.937, 13.608], [7.112, 7.359, 20.462], [4.832, 2.111, 18.886], [6.3, 9.713, 15.65], [10.002, 2.346, 18.816], [7.412, 2.459, 12.684], [6.389, 6.031, 13.637], [2.118, 6.884, 17.625]]}, "structure_after_r2SCAN": {"cell_angstrom": [10.5, 10.5, 30.0], "elements": "O O Si O O O O O O O Si O O O Si Si O O Si Si O O Si Si O O Si O Si Si O Si Si Si Si Si O Si Si O Si O Si O O O O O Si O O O O O O Si O O O O O O O Si O O Si O O O O O O Hf Hf Hf O O O Hf O O O O O Hf O O O Hf Hf Hf O O O Hf O O O O O Hf O O O O O O O Hf O O O O Hf O Hf O O Hf Hf O O O Hf O O O O O Hf O Hf Hf Hf Hf O Hf O O O Hf O Hf Ca C O Ca C O C C Ca O O O Ca O O O O O O O", "tags": "10100010110100101111011010000011100011111111101011110000100000100001011122112221211122111112122221211212212122121111121221112222222111121112222111111111111111111111", "positions_angstrom": [[8.475, 8.754, 10.278], [10.096, 2.97, 6.344], [1.181, 9.73, 11.376], [10.276, 7.886, 8.467], [8.275, 9.634, 7.824], [0.673, 5.413, 7.586], [10.284, 3.295, 11.239], [6.567, 9.819, 5.679], [1.118, 6.298, 10.004], [1.414, 0.74, 11.911], [7.968, 6.648, 6.693], [2.764, 2.486, 19.137], [10.433, 0.871, 7.889], [6.603, 4.826, 8.685], [6.397, 7.095, 12.453], [10.237, 1.318, 6.334], [1.499, 2.916, 12.846], [7.33, 3.502, 14.972], [4.832, 2.403, 10.463], [1.946, 5.48, 11.118], [8.426, 7.992, 5.837], [3.641, 2.026, 11.47], [8.439, 2.762, 14.078], [3.906, 7.888, 8.243], [3.289, 6.34, 11.437], [9.047, 0.356, 5.71], [1.273, 0.52, 8.72], [5.052, 3.951, 6.864], [8.095, 9.594, 6.211], [8.754, 8.41, 8.776], [5.493, 3.867, 10.914], [3.739, 7.908, 11.33], [2.022, 2.323, 11.231], [2.573, 0.771, 6.18], [4.541, 2.48, 7.314], [5.128, 10.182, 6.344], [2.454, 8.806, 11.811], [7.447, 1.373, 11.483], [8.672, 9.078, 11.829], [8.078, 4.455, 10.735], [6.607, 4.929, 10.297], [5.054, 8.066, 12.294], [0.279, 3.979, 12.638], [2.286, 3.968, 10.708], [0.902, 5.447, 12.393], [2.347, 10.496, 7.615], [9.274, 1.497, 14.484], [4.578, 6.407, 8.094], [9.08, 3.315, 10.196], [5.972, 1.297, 10.824], [6.382, 6.36, 10.974], [8.401, 1.853, 10.259], [7.896, 7.128, 8.262], [5.435, 1.147, 7.026], [3.135, 2.264, 6.518], [9.962, 4.317, 7.306], [7.965, 10.495, 12.104], [4.354, 2.448, 8.921], [2.32, 7.533, 8.004], [6.473, 6.124, 6.336], [8.878, 5.3, 6.583], [1.109, 0.936, 5.499], [4.089, 8.352, 9.795], [0.96, 6.769, 8.48], [9.624, 3.639, 8.753], [4.681, 8.892, 7.229], [5.628, 5.337, 7.487], [1.68, 1.784, 9.652], [3.78, 10.468, 5.42], [10.292, 9.175, 12.112], [9.542, 3.987, 13.664], [1.012, 9.793, 9.77], [6.3, 5.75, 22.276], [7.555, 2.248, 23.857], [6.515, 2.308, 20.157], [6.412, 9.072, 20.186], [9.024, 5.752, 22.462], [6.301, 2.249, 22.275], [6.263, 0.499, 24.232], [1.445, 8.717, 16.945], [6.262, 7.505, 24.231], [9.806, 4.498, 16.569], [2.011, 10.28, 15.753], [7.667, 0.415, 20.38], [1.008, 4.001, 24.224], [10.14, 7.501, 22.75], [2.659, 9.328, 18.482], [10.596, 4.062, 20.546], [5.222, 3.996, 20.531], [3.848, 0.564, 18.982], [0.93, 5.618, 16.565], [7.558, 9.247, 23.857], [2.383, 7.658, 20.346], [3.776, 2.251, 22.471], [6.304, 9.246, 22.274], [10.138, 4.0, 22.749], [1.009, 0.5, 24.224], [10.709, 5.734, 18.529], [9.025, 9.25, 22.463], [7.784, 3.884, 20.017], [7.887, 5.588, 18.185], [4.888, 7.503, 22.762], [2.807, 4.303, 16.984], [8.705, 7.499, 24.28], [3.45, 4.001, 24.284], [5.158, 5.813, 18.467], [6.262, 4.003, 24.232], [2.887, 5.307, 19.593], [8.703, 4.001, 24.276], [2.3, 9.249, 23.857], [7.879, 1.536, 18.505], [1.008, 7.5, 24.224], [3.71, 0.758, 16.885], [5.151, 0.514, 20.586], [6.626, 5.694, 19.886], [2.375, 0.432, 20.346], [4.054, 3.965, 18.717], [1.051, 5.745, 22.268], [10.368, 7.562, 20.601], [2.302, 5.748, 23.856], [7.557, 5.751, 23.857], [10.657, 7.361, 16.114], [4.352, 4.305, 15.372], [5.089, 9.126, 18.689], [10.139, 0.501, 22.751], [3.773, 9.253, 22.471], [3.449, 0.501, 24.286], [3.774, 5.752, 22.47], [1.048, 2.248, 22.269], [8.705, 0.499, 24.279], [4.889, 0.501, 22.762], [10.388, 0.46, 20.63], [1.006, 2.096, 20.115], [1.12, 9.321, 20.126], [9.402, 4.104, 18.612], [4.89, 4.003, 22.76], [7.857, 9.759, 18.527], [3.81, 7.448, 18.956], [5.1, 7.433, 20.628], [1.05, 9.246, 22.269], [9.021, 2.25, 22.463], [2.302, 2.25, 23.856], [3.448, 7.501, 24.284], [1.175, 5.969, 20.283], [0.859, 1.098, 14.101], [2.942, 0.781, 15.884], [2.242, 5.02, 15.003], [9.064, 7.601, 18.47], [6.958, 8.992, 15.917], [7.513, 8.007, 16.236], [3.189, 4.523, 15.73], [7.898, 0.415, 19.068], [7.821, 5.471, 15.751], [10.648, 9.146, 18.32], [7.791, 7.981, 12.636], [2.937, 1.643, 14.996], [5.604, 3.912, 13.543], [7.56, 7.464, 20.083], [5.259, 2.257, 18.606], [6.406, 9.941, 15.586], [10.46, 2.451, 18.504], [7.468, 2.458, 12.706], [6.377, 6.039, 13.652], [2.484, 7.031, 17.331]]}, "run_times": ["melt and quench of 2 cells with the learned potential PET-MAD, 64 runs (164 atoms): 2,156 to 4,932 s each on 4 vCPUs (AMD EPYC, Intel Xeon).", "r²SCAN relaxation, 125 runs (164 atoms): 141 to 1,114 s each on 16 vCPUs (AMD EPYC, Intel Xeon).", "HSE06 single point, 4 runs (164 atoms): 451 to 696 s each on 16 vCPUs (AMD EPYC)."]}